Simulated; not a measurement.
{"formula": "MgBeSn2As4", "space_group": "I-4", "property": "point defect", "of": {"defect": "Li on Be's site"}, "method": {"name": "HSE06 supercell at one k-point, with the atoms held where r²SCAN+rVV10 left them after a search in PBEsol, and corrected for its size", "program": "VASP 6.6.1, with our DFT code for the band gap and the permittivities, our DFT code for the step to the valence-band top, and pydefect 0.10.1 for the correction", "known_error": "Only two deep acceptors' levels were checked, which were 0.06 and 0.13 eV deeper than measured. Any check of this hybrid's levels against measurement, here or in the notes, used r²SCAN's step from the supercell's highest filled level to the valence-band top. None was repeated with the hybrid's own step, which is used here. That step is calculated in our DFT code, and is taken to be the same in VASP."}, "notes": ["Charges from +1 to −1 were calculated, in a supercell of 48 atoms whose images lie 10.9 Å apart. There, at one mean-value k-point, away from Γ, VASP relaxed eight defect structures with PBEsol, and then, with r²SCAN+rVV10, the best at each charge that the defect held. A relaxation stops, often at its first step in the second functional, once it is predicted to gain under 4 meV more in the first or 8 meV in the second, and that gain is counted. One that runs out of steps may have up to 50 meV left. The size correction (after Kumagai and Oba) uses a static permittivity of 13.0 to 13.3 by axis.", "Only the nearest neighbours are listed, so longer bonds may be left out.", "A shallow level's depth isn't the hybrid's own, since the model takes its mass and permittivity from the study in r²SCAN.", "The remaining notes are on the crystal's structure and ground state.", "With spin–orbit coupling a gap in r²SCAN+rVV10 is usually too narrow, so it needn't be nearer the real one than the gap without."], "caution": "The crystal's structure or ground state is in some doubt; see the notes after the results.", "values": {"host_band_gap_eV": 1.27, "stable_charges": [0, -1], "transition_levels": [{"charges": "0/-1", "above_valence_band_eV": 0.04, "below_conduction_band_eV": 1.23, "kind": "shallow acceptor"}]}, "structure": {"cell": {"a": 5.787, "c": 11.729}, "sites": [["Mg", "2a", 0, 0, 0], ["Be", "2c", 0, 0.5, 0.25], ["Sn", "2b", 0, 0, 0.5], ["Sn", "2d", 0, 0.5, 0.75], ["As", "8g", 0.2217, 0.273, 0.1341]], "relaxed_in": "r²SCAN+rVV10", "starting_structure": "a calculated one from the Open Quantum Materials Database"}, "ground_state": {"method": "r²SCAN+rVV10", "program": "our DFT code", "energy_above_hull_meV_per_atom": 23, "magnetic_order": "none"}, "notes_on_the_results": {"notes": ["VASP then ran HSE06 on three of the defect's structures and on the perfect cell, with the atoms held. Those are the states that were stable in r²SCAN or might become so, and the hybrid hasn't tested any other charge. The valence-band top is the perfect cell's highest level, moved by HSE06's own step from its k-point to the true top, and the gap of 1.3 eV is HSE06's by our DFT code. These values leave out spin–orbit coupling, which narrows the ground state's gap by 0.10 eV. The step from the perfect cell's highest filled level to the valence-band top is 0.43 eV, by two HSE06 runs in our DFT code on r²SCAN+rVV10's structures: the perfect supercell at its one k-point, and the crystal's own cell on a k-mesh. Having only one k-point shifts that level, usually downwards through the exact exchange, and counting the step from it cancels that error.", "As the Fermi level rises through the gap, the defect's charge goes from 0 to −1. (0/−1) is shallow: no deeper state of its hole was found, and a hydrogen-like model with a calculated band mass of 0.46 free-electron masses binds it by roughly 0.037 eV. No positive state was found to be stable in the gap (though the crossing (+1/−1) lies only 0.15 eV inside the valence band).", "Counting from the valence-band top, the study from r²SCAN+rVV10's energies, in the same gap, has (0/−1) shallow, about 0.037 eV from the valence-band top by a hydrogen-like model.", "At a charge of −1, it has 4 As at 2.44 Å, where Be had 4 As at 2.28 Å.", "The remaining notes are on the crystal's structure and ground state.", "At its size, the gap in r²SCAN+rVV10 is typically 20 to 40% too narrow, by our tests, and can be under half the real one."]}, "run_times": {"this_property": ["Our DFT code, r²SCAN single point, 2 runs (8 atoms): 7 s (200 k-points) and 8 s (4×4×4 k-mesh) on 4 vCPUs.", "Our DFT code, r²SCAN single point with band energies, 2 runs (8 atoms, 128 k-points): 10 s (bands at 8 k-points) and 16 s (bands at 97 k-points) on 4 vCPUs.", "Our DFT code, HSE06 single point with band energies (8 atoms, 75 k-points, bands at 2 k-points): 49 s on 16 vCPUs (AMD EPYC).", "Our DFT code, r²SCAN single point with band energies (8 atoms, 5×5×5 k-mesh, bands at 4 k-points): 8 s on 4 vCPUs (Intel Xeon 6975P-C).", "Our DFT code, r²SCAN DFPT Γ-point phonons, permittivity and Born charges with their ground state (8 atoms, 128 k-points, 9×9×9 k-mesh for the density and further k-points of its own for the field's response): 9.2 min on 4 vCPUs (Intel Xeon Platinum 8259CL).", "pydefect, finite-size charge corrections, 10 runs: 2 to 3 s each on 4 vCPUs (AMD EPYC), summing to 27 s.", "Our DFT code, HSE06 single point of the perfect supercell for the step to the valence-band top (48 atoms, 1 k-point): 10 s on 16 vCPUs (Intel Xeon).", "Our DFT code, HSE06 single point with band edges for the step to the valence-band top (8 atoms, 125 k-points): 23 s on 16 vCPUs (Intel Xeon).", "Its runs, timed or not, include those on the perfect crystal, and the semilocal search for the defect's structures."]}}